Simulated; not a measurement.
{"formula": "Mg6Au5Zn", "space_group": "Immm", "property": "Bader charges", "method": {"name": "r²SCAN, with Bader's analysis of the density", "program": "our DFT code", "known_error": "In our tests on over 100 crystals, our DFT code's and VASP's mean charges of an element differed by 0.01 e in the median, and by about 0.3 e at most, in perchlorates, where our DFT code's match a calculation with all the electrons."}, "notes": ["Sites are numbered by element in the order of the structure's list, and are given only where an element's atoms differ by 0.05 e or more.", "A Bader charge is not an oxidation state: in a salt it's usually smaller, and in an alloy it also counts how the atoms share the space.", "Our own script averages the atoms' charges, and gives any maximum of the density on a bond between two like atoms of a non-metal or metalloid to those atoms.", "Electrons between the atoms, as in an electride, count as an atom's unless the density has a maximum there.", "The values leave out spin–orbit coupling."], "structure": {"cell": {"a": 4.606, "b": 6.566, "c": 13.862}, "sites": [["Mg", "4g", 0, 0.2427, 0], ["Mg", "8l", 0, 0.2533, 0.3312], ["Au", "2b", 0, 0.5, 0.5], ["Au", "4i", 0, 0, 0.1685], ["Au", "4j", 0.5, 0, 0.3415], ["Zn", "2c", 0.5, 0.5, 0]], "relaxed_in": "r²SCAN", "starting_structure": "a calculated one from the Alexandria database"}, "values": {"mean_charges_e": {"Mg": 1.61, "Au": -1.79, "Zn": -0.72}, "charges_of_unlike_sites_e": {"Au1": -1.88, "Au2": -1.7, "Au3": -1.83}, "mean_basin_volumes_Å3": {"Mg": 5.8, "Au": 30.5, "Zn": 22.4}}, "ground_state": {"method": "r²SCAN", "program": "our DFT code", "energy_above_hull_meV_per_atom": 11, "magnetic_order": "none"}, "notes_on_the_results": {"notes": ["The remaining notes are on the crystal's structure and ground state.", "The crystal's relaxation began in space group C2/m with 12 atoms in the primitive cell, and ended within 0.03 Å of the higher symmetry of space group Immm."]}, "run_times": {"this_property": ["Our DFT code, r²SCAN single point with Bader charges (12 atoms, 480 k-points): 21 s on 16 vCPUs (AMD EPYC)."]}}